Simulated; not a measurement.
{"formula": "AgI", "space_group": "P6_3mc", "property": "the elastic constants, and the bulk, shear and Young's moduli", "method": {"name": "small strains, starting from the crystal as relaxed in r²SCAN", "program": "our DFT code", "run_in": "r²SCAN", "as_run": ["Our DFT code strained the relaxed crystal, in r²SCAN."], "in_general": "The cell is strained slightly along each independent direction, its atoms are relaxed, and the elastic constants are read from the stresses, in the ground state's own method and magnetic order. The moduli are Hill's means for a dense polycrystal at 0 K. They say how a perfect crystal gives at first, and nothing of when it yields or breaks. Our DFT code, VASP or ABINIT gives the forces and stresses, and our own scripts fit the constants to them. Outside our DFT code they also relax the atoms, and they correct VASP's stress for its cutoff."}, "notes": ["Our DFT code strained the relaxed crystal, in r²SCAN."], "values": {"bulk_modulus_in_GPa": 29, "shear_modulus_in_GPa": 5, "Young's_modulus_in_GPa": 14}, "structure": {"cell": {"a": 4.651, "c": 7.596}, "sites": [["Ag", "2b", "1/3", "2/3", 0], ["I", "2b", "1/3", "2/3", 0.3752]], "relaxed_in": "r²SCAN", "starting_structure": "a measured one from the Crystallography Open Database"}, "notes_on_the_results": {"notes": ["Elastic constants in GPa (atoms relaxed under strains of about 1%, x along a and y in the plane of a and b): C₁₁ = 35.6, C₁₂ = 26.5, C₁₃ = 24.1, C₃₃ = 40.4, C₄₄ = 4.2.", "A polycrystal, by Hill's mean: bulk modulus 29.0 GPa, shear modulus 4.9 GPa, Young's modulus 14.0 GPa, Poisson's ratio 0.42."]}, "run_times": {"this_calculation": ["Our DFT code, r²SCAN relaxation in a fixed cell for the elastic constants, 5 runs (4 atoms, 196 k-points): from 6 s (1 step) to 66 s (3 steps) on 4 vCPUs, summing to 2.4 min."]}}